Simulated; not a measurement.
{"formula": "ScTi2Al", "space_group": "Cmcm", "property": "Bader charges", "method": {"name": "r²SCAN, with Bader's analysis of the density", "program": "our DFT code", "known_error": "In our tests on over 100 crystals, our DFT code's and VASP's mean charges of an element differed by 0.01 e in the median, and by about 0.3 e at most, in perchlorates, where our DFT code's match a calculation with all the electrons."}, "notes": ["Sites are numbered by element in the order of the structure's list, and are given only where an element's atoms differ by 0.05 e or more.", "A Bader charge is not an oxidation state: in a salt it's usually smaller, and in an alloy it also counts how the atoms share the space.", "Our own script averages the atoms' charges, and gives any maximum of the density on a bond between two like atoms of a non-metal or metalloid to those atoms.", "Electrons between the atoms, as in an electride, count as an atom's unless the density has a maximum there."], "caution": "The crystal's structure or ground state is in some doubt; see the notes after the results.", "structure": {"cell": {"a": 3.24, "b": 20.705, "c": 4.536}, "sites": [["Sc", "4c", 0, 0.2011, 0.25], ["Ti", "4c", 0, 0.5707, 0.25], ["Ti", "4c", 0, 0.9561, 0.25], ["Al", "4c", 0, 0.345, 0.25]], "relaxed_in": "r²SCAN", "starting_structure": "a calculated one from the Alexandria database"}, "values": {"mean_charges_e": {"Sc": 1.32, "Ti": 0.25, "Al": -1.83}, "charges_of_unlike_sites_e": {"Ti1": 0.41, "Ti2": 0.09}, "mean_basin_volumes_Å3": {"Sc": 13.5, "Ti": 16.7, "Al": 29.3}}, "ground_state": {"method": "r²SCAN", "program": "our DFT code", "energy_above_hull_meV_per_atom": 76, "magnetic_order": "antiferromagnetic"}, "notes_on_the_results": {"notes": ["The remaining notes are on the crystal's structure and ground state.", "Only some starts reach its moments, and DFT often gives such a metal moments that the real one lacks, so this one's may not be real.", "In its magnetic order, a distortion strains the crystal by up to 0.2% and shifts atoms by up to 0.02 Å, which is averaged out in the structure that is given."]}, "run_times": {"this_property": ["Our DFT code, r²SCAN single point with Bader charges (16 atoms, 320 k-points, spin-polarised): 48 s on 16 vCPUs (Intel Xeon)."]}}